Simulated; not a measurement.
{"title": "HCOOH breaking the Si–O back bond of (*O)₂Si(OH)₂, on α-quartz SiO₂(0001) with 9.7 geminal silanols per nm²", "sort": "cleavage of a back bond", "process": "chemical etching, by neutral molecules or atoms in a vacuum, with no ions, light or solvent", "equation": "(*O)₂Si(OH)₂ + HCOOH(g) → (*O)Si(OCHO)(OH)₂ + *OH", "notation": "A star marks an atom that is bound to the rest of the solid, a dot a dangling bond, and (g) one molecule or atom in the gas.", "surface": "α-quartz SiO₂(0001) with 9.7 geminal silanols per nm².", "molecules": ["HCOOH, formic acid"], "series": [{"series": "A molecule breaks one of a surface atom's bonds (the proton's relay: none; the surface: α-quartz SiO₂(0001) with 9.7 geminal silanols per nm²; the site: 1; the bond: to *O (a back bond); the atom's end groups: (OH)₂; the atom's bonds to the solid: 2)", "what_changes": "the etchant", "here": "HCOOH"}, {"series": "A molecule breaks one of a surface atom's bonds (the etchant: HCOOH; the proton's relay: none; the surface: α-quartz SiO₂(0001) with 9.7 geminal silanols per nm²; the site: 1; the bond: to *O (a back bond); the atom's bonds to the solid: 2)", "what_changes": "the atom's end groups", "here": "(OH)₂"}, {"series": "A molecule breaks one of a surface atom's bonds (the etchant: HCOOH; the proton's relay: none; the surface: α-quartz SiO₂(0001) with 9.7 geminal silanols per nm²; the site: 1; the atom's end groups at first: (OH)₂; the kind of bond: one to the solid; the earlier steps' gas: H₂O)", "what_changes": "the number of earlier steps on that atom", "here": "0, (*O)₂Si(OH)₂, bond to *O (a back bond)"}], "method": {"slab": "The slab was cut from the bulk crystal, with five planes of Si. Its lowest layers are held at the bulk's places, and their cut bonds are capped with OH. Its top was annealed with the learned potential PET-MAD-S 1.6, and r²SCAN+rVV10 then chose among several forms. For this record DFT relaxed all but the 56 held atoms of the slab's 147 (Si₃₅H₂₈O₈₄), in a periodic cell of 12.88 by 12.88 Å at 120° (1.44 nm²) that is 27.5 Å high. The cell's sides and the held atoms' places were set beforehand, with our DFT code, another plane-wave PAW code.", "dft": "Plane-wave PAW DFT in VASP 6.6.1, with a cutoff of 500 eV, the Γ point alone, Gaussian smearing of 0.01 eV and a dipole correction. Each gas is one molecule in a box, at the same cutoff. The PAW datasets are VASP's C_GW_new, H_GW, O_GW_new and Si, whose projectors are applied in real space on slabs. Structures were converged on r²SCAN+rVV10's own forces, to 0.03 eV/Å unless a doubt says otherwise, by our optimiser, in which a learned potential only chooses the next point. Each energy is then a single point from a fresh start, with its total moment held at a whole number. Where a closed shell on a slab had orbitals that polarise easily, or a narrow gap, a start with opposed moments was tried too, and a triplet if that won, if the gap was narrow or, in r²SCAN+rVV10, if one atom had filled and empty levels close together. A molecule with a small gap was tried at other total moments. Other methods began from r²SCAN+rVV10's moments, and on a slab kept an open shell's total. The lowest state is given, and that search can miss a lower one. The values in HSE06-D3(BJ), rev-vdW-DF2 and RPBE are such single points on r²SCAN+rVV10's structures, and not those methods' own minima or saddles. RPBE has no dispersion term, so can put a state that dispersion binds, as it does a large adsorbed molecule, far too high. Short launches in RPBE start each run, seed its spins, and print the charges of r²SCAN+rVV10's orbitals, which they then hold still. Their energies and forces, of which VASP can warn, aren't used. HSE06's exact exchange is on VASP's coarser grid (PRECFOCK = Fast), which by an estimate puts about 1% of such cases off by 0.02 to 0.05 eV, or over 10% of a small value.", "search": "Paths were searched with the potential PET-MAD (PET-MAD-S 1.6, learned from r²SCAN without spin), with D3(BJ) added. From 2 choices of reacting atoms it relaxed 174 poses with the bonds half made, tried to climb from 7 of them to saddles, and drove the bonds from 16 other starts, and found 14 paths, repeats included. 5 of the lowest paths were then tried in DFT. The record gives one that runs downhill from the gas if there is one, and otherwise the lowest, preferring those without side reactions. Each saddle has a negative curvature in DFT, and was followed down on both sides. A lower path, or another reaction altogether, may exist. Any barrier between the gas and the path's start wasn't searched for in DFT. Beside those counts, a second search from 22 new starts, with another learned potential, offered DFT two further paths. The lowest product was also sought by a second search, from new starts.", "clusters": "A value “on a cluster” is the slab's in HSE06-D3(BJ), plus the named method's less HSE06-D3(BJ)'s on CH8O6Si2, which is cut from each structure around the reacting atoms, with H on its 4 cut bonds. A gas is its own cluster. Those runs are PySCF's, all-electron and scalar-relativistic (X2C), with density fitting and no counterpoise correction. The functionals are in x2c-TZVPPall with added diffuse functions, and the VV10 and rVV10 terms are evaluated on densities that were converged without them. CCSD(T) is on restricted Hartree–Fock orbitals in x2c-TZVPPall, with a frozen core, and without the empty natural orbitals that MP2 and HSE06 hardly fill. MP2 adds those orbitals and the step to x2c-QZVPPall with diffuse functions, without extrapolating. Whatever the cluster leaves out, such as most of a molecule's binding by dispersion, stays the hybrid's. As a test of the cut, the change from r²SCAN+rVV10 to HSE06-D3(BJ) in the barrier differs by 0.08 eV between cluster and slab, or 4% of that value. In six steps of deposition, ωB97M-V's values on a cluster lay a mean 0.07 eV (6%) from its values on the whole slab in our DFT code, mostly binding more, and 0.19 eV (25%) for one adsorption.", "zero_point_terms": "They are harmonic, from the vibrations of 13 atoms at and around the reacting bonds, with all the others held. DFT's are from central differences of 0.03 Å, which soften the turning of an X–H, so that a free H₂'s or HF's reads up to about 200i cm⁻¹. "}, "known_errors": ["Where 17 saddles from the same search were set against experiments, mostly for small molecules on silicon and metals, r²SCAN+rVV10's energy from the gas was off by 0.38 eV on average (70% of their mean size), and too low in 16. Against seven measured activation energies of eliminations from silanes, halodisilanes and germanes in the gas, r²SCAN+rVV10 with zero-point terms was off by 0.18 eV on average (8%), and missed our mark on the changes between like reactions (0.28 eV off, or about 100% of their mean size). On those molecules ωB97M-V (7%) and CCSD(T) (5%) met our marks. The highest step of one atom's removal didn't predict the measured activation energies of eight whole etches of Si and SiO₂, and missed our mark. Three of those, all by halogens or their atoms, had a stage for which no path to a stable product was found, and the other five were off by 0.8 eV on average (about 80%). These checks, and any counts of repeated searches, are from calculations in our DFT code, another code. The quickest 26 of 28 steps that were searched afresh in both codes had the same sort of outcome, though in one a search found only a part of the path. Their r²SCAN+rVV10 barriers and other energies differed by a mean 0.018 eV (under 2%), and by at most 0.05 eV but for two reaction energies (0.13 and 0.28 eV), whose searches probably found different products. The other 2 weren't compared.", "In a random 44 steps with a whole barrier, a harder search from another seed moved that by a mean 0.04 eV (3%), and lowered no highest saddle by over 0.05 eV, but in two it found only a barrier 0.3 or 0.5 eV (5 or 48%) higher. Of eight with a partial or stray path, it lowered one by 1.05 eV (75% of those barriers' mean). Of 11 with no barrier, it gave a saddle in one. ", "Energies are electronic ones, extrapolated to no smearing, with no zero-point, thermal or entropy terms and no spin–orbit coupling. They hold for this slab and coverage, and the slab's size wasn't varied for this case."], "reacting_bonds": {"mechanism_searched": "The reacting Si atom gains OCHO, and the O atom from which it parts gains H.", "site_and_mechanism": "directly", "bonds_to_form": ["Si85–O150", "O78–H151"], "bonds_to_break": ["O148–H151", "Si85–O78"]}, "outcome": "One saddle was found on the path.", "values": [{"quantity": "barrier", "definition": "The energy of the saddle less that of the adsorbed complex. The path itself starts 0.22 eV above the latter, and no barrier between those two was calculated.", "eV": {"r²SCAN+rVV10": 2.11, "CCSD(T) on a cluster": 2.28, "HSE06-D3(BJ)": 2.3, "rev-vdW-DF2": 2.19, "RPBE": 2.66, "ωB97M-V on a cluster": 2.22}, "agreement": "The slab's 3 methods with dispersion span 0.19 eV, or 9% of r²SCAN+rVV10's value.", "zero_point_term_to_add_eV": {"r²SCAN+rVV10": 0.0}}, {"quantity": "saddle's energy from the gas", "definition": "The energy of the saddle less that of the reactants apart. It's negative where the saddle lies below the gas's level.", "eV": {"r²SCAN+rVV10": 1.5, "CCSD(T) on a cluster": 1.71, "HSE06-D3(BJ)": 1.69, "rev-vdW-DF2": 1.61, "RPBE": 2.4, "ωB97M-V on a cluster": 1.65}, "agreement": "The slab's 3 methods with dispersion agree on the sign, and span 0.19 eV, or 13% of r²SCAN+rVV10's value. RPBE, without dispersion, has the same sign as r²SCAN+rVV10.", "zero_point_term_to_add_eV": {"r²SCAN+rVV10": 0.05}}, {"quantity": "reverse barrier", "definition": "The energy of the saddle less that of the path's end.", "eV": {"r²SCAN+rVV10": 0.48, "CCSD(T) on a cluster": 0.5, "HSE06-D3(BJ)": 0.47, "rev-vdW-DF2": 0.41, "RPBE": 0.48, "ωB97M-V on a cluster": 0.45}, "agreement": "The slab's 3 methods with dispersion span 0.07 eV, or 15% of r²SCAN+rVV10's value.", "zero_point_term_to_add_eV": {"r²SCAN+rVV10": 0.01}}, {"quantity": "adsorption energy", "definition": "The energy of the adsorbed complex less that of the reactants apart. It's negative where the gas binds, before it reacts. Only places near the reacting sites were searched.", "eV": {"r²SCAN+rVV10": -0.61, "CCSD(T) on a cluster": -0.58, "HSE06-D3(BJ)": -0.61, "rev-vdW-DF2": -0.57, "RPBE": -0.27, "ωB97M-V on a cluster": -0.57}, "agreement": "The slab's 3 methods with dispersion agree on the sign, and span 0.04 eV, or 7% of r²SCAN+rVV10's value. RPBE, without dispersion, has the same sign as r²SCAN+rVV10.", "zero_point_term_to_add_eV": {"r²SCAN+rVV10": 0.05}}, {"quantity": "reaction energy", "definition": "The energy of the path's end less that of the reactants apart. It's negative where the step releases energy. The product is the minimum in which this path ends, and may not be the lowest.", "eV": {"r²SCAN+rVV10": 1.02, "CCSD(T) on a cluster": 1.21, "HSE06-D3(BJ)": 1.21, "rev-vdW-DF2": 1.2, "RPBE": 1.92, "ωB97M-V on a cluster": 1.2}, "agreement": "The slab's 3 methods with dispersion agree on the sign, and span 0.19 eV, or 19% of r²SCAN+rVV10's value. RPBE, without dispersion, has the same sign as r²SCAN+rVV10.", "zero_point_term_to_add_eV": {"r²SCAN+rVV10": 0.04}}, {"quantity": "reaction energy to the lowest product found", "definition": "The same equation's energy, to the lowest product of a separate search over sites and conformers, which a learned potential proposed and DFT relaxed. No path to that product was calculated. This case's series take this value. Its route or site: directly. In it O77 is bonded to H151 and Si70; Si85 is bonded to O140, O120, O78 and O150; O148 is bonded to C149; O150 is bonded to C149 and Si85; H151 is bonded to O77.", "eV": {"r²SCAN+rVV10": 0.17, "HSE06-D3(BJ)": 0.32, "rev-vdW-DF2": 0.27, "RPBE": 0.8}, "agreement": "The slab's 3 methods with dispersion agree on the sign, and span 0.15 eV, or 88% of r²SCAN+rVV10's value. RPBE, without dispersion, has the same sign as r²SCAN+rVV10."}], "rate_constants": {"about": "log₁₀ of rates in s⁻¹ over one saddle at one site, by harmonic transition-state theory. Each takes its method's energies, and r²SCAN+rVV10's quantum vibrations of the atoms that the zero-point terms cover, with those under 50 cm⁻¹ raised to that. The spread is that of the methods with dispersion. It isn't the whole error, since tunnelling, other paths, anharmonic motion and the other atoms' entropy are left out. None is given where a barrier is too low for the theory, or from a molecule that the method binds by under 3kT. They haven't been checked against measurements, and aren't rates of growth or etching.", "tables": [{"of": "From the gas over the saddle. It's for a free site and an ideal gas at 1 Torr, and holds while adsorbed molecules mostly desorb again. None is given where they would mostly fill the site.", "rates": [{"celsius": 25, "log10_per_second": {"r²SCAN+rVV10": -26.3, "CCSD(T) on a cluster": -29.8, "HSE06-D3(BJ)": -29.4, "rev-vdW-DF2": -28.2, "RPBE": -41.4, "ωB97M-V on a cluster": -28.8}, "spread_in_decades": 3.5}, {"celsius": 250, "log10_per_second": {"r²SCAN+rVV10": -15.0, "CCSD(T) on a cluster": -17.0, "HSE06-D3(BJ)": -16.8, "rev-vdW-DF2": -16.1, "RPBE": -23.6, "ωB97M-V on a cluster": -16.4}, "spread_in_decades": 2.0}, {"celsius": 600, "log10_per_second": {"r²SCAN+rVV10": -8.9, "CCSD(T) on a cluster": -10.0, "HSE06-D3(BJ)": -9.9, "rev-vdW-DF2": -9.5, "RPBE": -14.0, "ωB97M-V on a cluster": -9.7}, "spread_in_decades": 1.1}]}, {"of": "From the adsorbed complex over the saddle. The molecule can desorb instead, so this doesn't rank gases by how readily they react.", "rates": [{"celsius": 25, "log10_per_second": {"r²SCAN+rVV10": -24.3, "CCSD(T) on a cluster": -27.1, "HSE06-D3(BJ)": -27.3, "rev-vdW-DF2": -25.5, "RPBE": -33.6, "ωB97M-V on a cluster": -26.1}, "spread_in_decades": 3.0}, {"celsius": 250, "log10_per_second": {"r²SCAN+rVV10": -9.0, "CCSD(T) on a cluster": -10.6, "HSE06-D3(BJ)": -10.7, "rev-vdW-DF2": -9.7, "RPBE": -14.3, "ωB97M-V on a cluster": -10.0}, "spread_in_decades": 1.7}, {"celsius": 600, "log10_per_second": {"r²SCAN+rVV10": -0.8, "CCSD(T) on a cluster": -1.8, "HSE06-D3(BJ)": -1.9, "rev-vdW-DF2": -1.3, "RPBE": null, "ωB97M-V on a cluster": -1.5}, "spread_in_decades": 1.1}]}, {"of": "Backwards from the path's end over the saddle.", "rates": [{"celsius": 25, "log10_per_second": {"r²SCAN+rVV10": 3.8, "CCSD(T) on a cluster": 3.5, "HSE06-D3(BJ)": 3.9, "rev-vdW-DF2": 5.0, "RPBE": 3.9, "ωB97M-V on a cluster": 4.3}, "spread_in_decades": 1.5}, {"celsius": 250, "log10_per_second": {"r²SCAN+rVV10": 7.3, "CCSD(T) on a cluster": 7.1, "HSE06-D3(BJ)": 7.3, "rev-vdW-DF2": 8.0, "RPBE": 7.3, "ωB97M-V on a cluster": 7.5}, "spread_in_decades": 0.9}, {"celsius": 600, "log10_per_second": {"r²SCAN+rVV10": 9.1, "CCSD(T) on a cluster": 9.0, "HSE06-D3(BJ)": 9.1, "rev-vdW-DF2": 9.5, "RPBE": 9.1, "ωB97M-V on a cluster": 9.3}, "spread_in_decades": 0.5}]}]}, "states": {"about": "All of these are r²SCAN+rVV10's, unless a key names another method. An atom's number is its place in the cell, and a bonded neighbour is any atom within about 1.3 times the sum of the covalent radii, which at a saddle can be a mere contact. Energies count from the surface before the step, with any arriving gas far away. An imaginary wavenumber is from DFT's curvature along a direction that the optimiser's model gave, so its size is roughly a lower limit. Stiff vibrations are the harmonic ones above 1300 cm⁻¹, of the atoms around the reacting bonds alone. A slab's gap and edges are those of the whole thin slab at its k-points, surface states and underside included, so they aren't the material's own. Where a molecule has no bound empty level, its LUMO is a state of its box. The dipole is the whole cell's, and is positive where its positive end is on top. Bader's charges are from VASP's smooth valence density, in basins that critic2 found, and in tests lay up to 0.23 e from those of our DFT code (about 6% of Si's, and 10% of H's). ", "in_order": [{"state": "the surface before the step", "is": "a minimum", "lengths_Å": {"Si85–O78": 1.62}, "stiff_vibrations_per_cm": [3423, 3573], "bonded_neighbours_Å": {"O78": "Si66 1.62, Si85 1.62", "Si85": "O140 1.62, O78 1.62, O77 1.62, O120 1.64"}, "bader_charges_e": {"O78": -1.63, "Si85": 3.23}, "gap_eV": {"r²SCAN+rVV10": 6.46, "HSE06-D3(BJ)": 7.64}, "band_edges_from_the_vacuum_eV": {"r²SCAN+rVV10": {"highest_filled": -8.38, "lowest_empty": -1.92}, "HSE06-D3(BJ)": {"highest_filled": -9.3, "lowest_empty": -1.66}}, "dipole_e_Å": -0.07, "angles_deg": {"Si85–O78–Si66": 138}}, {"state": "the arriving gas", "is": "a molecule of CH₂O₂", "lengths_Å": {"O148–H151": 0.97}, "stiff_vibrations_per_cm": [1392, 1813, 3029, 3675], "bonded_neighbours_Å": {"O148": "H151 0.97, C149 1.34", "O150": "C149 1.20", "H151": "O148 0.97"}, "bader_charges_e": {"O148": -1.19, "O150": -1.2, "H151": 0.64}, "homo_lumo_gap_eV": {"r²SCAN+rVV10": 6.05, "HSE06-D3(BJ)": 7.46}}, {"state": "the adsorbed complex", "is": "a minimum off the path, the lowest that was found with the gas whole, which may lie at another site", "energy_eV": -0.61, "lengths_Å": {"O148–H151": 1.0, "O150–H129": 1.66, "H151–O140": 1.66}, "stiff_vibrations_per_cm": [1387, 1423, 1740, 3045, 3121, 3286, 3561], "bonded_neighbours_Å": {"H129": "O122 0.99", "O140": "H147 0.99, Si85 1.62", "O148": "H151 1.00, C149 1.31", "O150": "C149 1.22", "H151": "O148 1.00"}, "bader_charges_e": {"H129": 0.71, "O140": -1.51, "O148": -1.26, "O150": -1.23, "H151": 0.71, "sum over the atoms from the gas": -0.01}, "gap_eV": {"r²SCAN+rVV10": 5.89, "HSE06-D3(BJ)": 7.1}, "dipole_e_Å": 0.1}, {"state": "the path's start", "is": "a minimum", "energy_eV": -0.39, "lengths_Å": {"Si85–O150": 4.47, "O78–H151": 2.29, "O148–H151": 0.98, "Si85–O78": 1.63}}, {"state": "the saddle", "is": "a saddle", "energy_eV": 1.5, "lengths_Å": {"Si85–O150": 1.74, "O78–H151": 0.99, "O148–H151": 1.66, "Si85–O78": 2.3}, "angles_deg": {"O78–Si85–O150": 75, "O148–H151–O78": 157, "Si85–O78–H151": 93}, "stiff_vibrations_per_cm": [1338, 1392, 1708, 3057, 3169, 3474, 3504], "bonded_neighbours_Å": {"O78": "H151 0.99, Si66 1.65", "Si85": "O120 1.63, O140 1.64, O77 1.66, O150 1.74", "O148": "C149 1.21", "O150": "C149 1.32, Si85 1.74", "H151": "O78 0.99"}, "bader_charges_e": {"O78": -1.5, "Si85": 3.21, "O148": -1.2, "O150": -1.37, "H151": 0.68, "sum over the atoms from the gas": -0.11}, "gap_eV": {"r²SCAN+rVV10": 5.52, "HSE06-D3(BJ)": 6.98}, "dipole_e_Å": 0.01}, {"state": "the path's end", "is": "a minimum", "energy_eV": 1.02, "lengths_Å": {"Si85–O150": 1.67, "O78–H151": 0.98, "O148–H151": 1.75, "Si85–O78": 3.24}, "stiff_vibrations_per_cm": [1389, 1714, 3070, 3370, 3471, 3800], "bonded_neighbours_Å": {"O78": "H151 0.98, Si66 1.63", "Si85": "O140 1.61, O120 1.63, O77 1.63, O150 1.67", "O148": "C149 1.21", "O150": "C149 1.32, Si85 1.67", "H151": "O78 0.98"}, "bader_charges_e": {"O78": -1.49, "Si85": 3.22, "O148": -1.21, "O150": -1.39, "H151": 0.68, "sum over the atoms from the gas": -0.12}, "gap_eV": {"r²SCAN+rVV10": 5.89, "HSE06-D3(BJ)": 7.35}, "dipole_e_Å": -0.05}]}, "structures": {"about": "Positions in Å of the reacting groups and the atoms that hold them, with the vacuum along +z. The minima and saddles are r²SCAN+rVV10's. The slab is periodic in its plane, so two bonded atoms may be printed a cell apart.", "the path's start": "Si66 4.17 0.99 12.52; O77 1.53 -1.03 12.94; O78 3.70 0.14 13.82; Si85 2.39 -0.71 14.27; O120 1.47 0.27 15.22; O140 3.00 -1.97 15.04; O148 4.24 0.20 16.72; C149 4.47 -0.64 17.72; O150 5.16 -1.63 17.65; H151 4.62 -0.17 15.89; H152 3.97 -0.30 18.63", "the saddle": "Si66 4.15 1.00 12.50; O77 1.58 -1.27 13.31; O78 3.64 0.16 13.82; Si85 2.05 -1.11 14.89; O120 1.31 0.21 15.50; O140 1.55 -2.52 15.56; O148 4.15 0.88 16.27; C149 4.03 -0.28 16.61; O150 3.47 -1.23 15.89; H151 3.86 0.66 14.65; H152 4.42 -0.66 17.57", "the path's end": "Si66 4.22 1.02 12.44; O77 1.27 -1.20 13.55; O78 4.01 0.00 13.70; Si85 1.30 -0.98 15.17; O120 1.05 0.61 15.43; O140 0.38 -1.95 16.07; O148 3.91 0.51 16.30; C149 3.63 -0.65 16.54; O150 2.78 -1.38 15.83; H151 3.78 0.42 14.56; H152 4.09 -1.22 17.35"}, "run_times": ["search for the lowest product with the learned potential PET-MAD and D3(BJ) (152 atoms): 1,078 s on 16 vCPUs (AMD EPYC).", "search for the step's paths with the learned potential PET-MAD and D3(BJ) (152 atoms): 9,996 s on 16 vCPUs (AMD EPYC).", "starts for a second search with the learned potential PET-MAD and D3(BJ) (152 atoms): 358 s on 8 vCPUs (AMD EPYC).", "searches for saddles and their ends with a learned potential, and not DFT (152 atoms): 75 s on one shared H100.", "single points on a second search's paths with the learned potential PET-MAD and D3(BJ) (152 atoms): 184 s on 4 vCPUs (AMD EPYC).", "first guesses at the step's saddles with the learned potential PET-MAD and D3(BJ) (152 atoms): 507 s on 16 vCPUs (AMD EPYC).", "relaxations with a learned potential, and not DFT (152 atoms): 82 s on one shared H100.", "checks of the proposed structures with the learned potential PET-MAD and D3(BJ) (152 atoms): 25 s on 8 vCPUs (AMD EPYC).", "single points of a molecule or a capped cluster in HSE06-D3(BJ), ωB97M-V, r²SCAN+rVV10, in a triple-zeta basis, in PySCF, 5 runs (5 to 17 atoms): 19 to 156 s each on 8 vCPUs (AMD EPYC).", "CCSD(T) of a molecule or a capped cluster in a triple-zeta basis, with MP2 in a quadruple-zeta one, in PySCF, 2 runs (5 to 12 atoms): 14 to 116 s each on 8 vCPUs (AMD EPYC).", "CCSD(T) of a molecule or a capped cluster in a triple-zeta basis, with MP2 in a quadruple-zeta one, in PySCF, 3 runs (17 atoms): 572 to 648 s each on 16 vCPUs (AMD EPYC, Intel Xeon)."]}